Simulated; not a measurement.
{"material": "amorphous Zn₅₇Sn₄₃ oxide", "family": "amorphous oxide semiconductors", "design": {"base": "Zn", "second": "Sn", "second_percent": 43, "third": null, "third_percent": 0, "fourth": null, "fourth_percent": 0}, "nominal_atomic_percent": {"O": 58.85, "Sn": 17.7, "Zn": 23.46}, "method": "One cell of this glass, which learned potentials quenched from the melt and DFT then relaxed. One cell's values scatter about the glass's. Springs kept the hot anions from pairing. So fast a quench leaves more disorder than a real glass has, and the composition may really crystallise or unmix. VASP then calculated the cells in r²SCAN+rVV10 at one k-point, without spin. A cell counts as relaxed if no force is over 0.15 eV/Å. A learned potential proposes how the ions follow a strain or a field, and directions in which it slides are pinned. That can leave one cell's modulus a fifth too high. The moduli are Voigt's averages, an upper bound. Neighbours are counted within 1.32 times the cation's usual distance to its three nearest anions, and their means are over the cations. The mean bond length averages each kind of bond's median. The formation energy is from the elements' crystals and molecules, whose runs had their own cutoff and k-meshes, with no correction. The electrons' responses are plain r²SCAN's. The spectrum is of independent electrons on a finer mesh, with the empty bands raised by HSE06's shift. Tauc's line is fitted where α is 30,000 to 200,000 per cm, and no gap is given where it ends well below the cells' lowest transitions. The index is at 633 nm, from ε∞ in a finite field, with that spectrum's dispersion.", "check_against_measurements": {"summary": "Against measurements on dense films and bulk glasses of oxides and oxynitrides, this method's mean error, and its root-mean-square error in a change, were: density 1% low and 5% (45 cases); Young's modulus 18% low and 21% (29 cases); index 1% high and 3% (34 cases); dielectric constant κ 3% low and 37% (76 cases); Tauc gap 13% low and 23% (31 cases, and 1 with no value). Over amorphous materials of all sorts, they were 1% high and 2% for 50 bond lengths, and 1% high and 13% for 53 coordination numbers. No formation energy or thermal conductivity was compared.", "properties": {"density": {"bar": "met", "least_change_taken_as_resolved": "12%"}, "Young's modulus": {"bar": "missed, with an error in a change of 21% (23% among films), against a bar of 11% and 64% for predicting no change", "least_change_taken_as_resolved": "26%"}, "refractive index": {"bar": "missed, with an error in a change of 4.1% among films, against a bar of 3.5% and 19% for predicting no change", "least_change_taken_as_resolved": "7%"}, "dielectric constant κ": {"bar": "missed, with an error in a change of 37% (45% among films), against a bar of 15% and 90% for predicting no change", "least_change_taken_as_resolved": "57%"}, "mean bond length": {"bar": "missed, with an error in a change of 2.7% among films, against a bar of 2% and 22% for predicting no change", "least_change_taken_as_resolved": "4%"}, "mean coordination number": {"bar": "missed, with an error in a change of 13% (15% among films), against a bar of 10% and 69% for predicting no change", "least_change_taken_as_resolved": "17%"}}}, "atoms_in_the_cell": {"O": 60, "Sn": 18, "Zn": 24}, "density_g_per_cm3": 6.176, "youngs_modulus_gpa": 117.801, "mean_coordination": 5.0, "mean_bond_length_angstrom": 2.037, "formation_energy_ev_per_atom": -1.66, "bulk_modulus_gpa": 110.503, "shear_modulus_gpa": 44.543, "failures": [], "structure_from_the_learned_potential": {"cubic_cell_side_angstrom": 10.792, "positions_angstrom": {"O": [[2.507, 1.241, 0.732], [5.748, 5.284, 2.882], [9.61, 0.218, 5.183], [0.601, 3.021, 3.825], [1.701, 9.242, 10.368], [3.99, 8.965, 4.429], [8.094, 9.333, 2.619], [8.691, 2.491, 10.395], [0.344, 5.356, 2.467], [0.261, 0.359, 2.385], [3.965, 3.878, 10.404], [4.813, 0.632, 5.266], [7.039, 9.884, 10.126], [5.609, 2.59, 2.48], [0.246, 7.776, 7.372], [4.953, 5.997, 7.857], [7.273, 4.11, 8.233], [8.238, 5.123, 5.828], [1.042, 10.235, 7.728], [5.285, 10.56, 1.74], [2.912, 0.674, 3.355], [3.485, 9.671, 6.815], [5.882, 7.937, 2.792], [1.141, 9.481, 4.749], [2.292, 5.04, 7.363], [3.61, 6.196, 1.55], [8.068, 3.846, 2.551], [6.11, 7.284, 5.512], [2.84, 8.647, 1.949], [9.324, 7.977, 5.271], [5.396, 4.256, 5.752], [10.743, 7.87, 2.113], [6.014, 1.819, 10.45], [8.403, 6.514, 3.247], [10.288, 2.577, 6.853], [7.498, 7.436, 0.637], [9.664, 10.135, 0.151], [10.598, 0.965, 9.372], [2.958, 3.639, 2.634], [9.303, 9.665, 7.923], [1.645, 6.007, 10.429], [3.087, 7.672, 8.843], [3.082, 6.102, 4.494], [4.865, 2.015, 8.123], [1.776, 1.394, 5.979], [8.524, 1.255, 1.945], [7.012, 9.749, 5.149], [10.025, 7.64, 10.159], [2.003, 2.732, 8.871], [7.266, 2.386, 5.358], [3.984, 10.767, 9.73], [4.828, 8.147, 10.723], [0.294, 2.85, 1.156], [7.902, 6.981, 7.809], [0.156, 5.663, 5.4], [6.41, 4.381, 0.441], [7.349, 0.876, 7.741], [10.154, 5.042, 8.167], [5.869, 9.215, 7.922], [9.137, 5.209, 0.46]], "Sn": [[4.031, 7.327, 3.224], [2.887, 7.585, 0.136], [10.779, 6.3, 0.693], [10.505, 9.405, 6.194], [2.813, 10.621, 5.169], [0.986, 1.497, 7.834], [10.111, 1.224, 0.625], [5.279, 9.202, 5.985], [5.819, 0.369, 9.017], [7.184, 2.491, 1.13], [4.515, 4.295, 1.553], [7.451, 5.679, 1.675], [6.595, 5.643, 6.86], [10.723, 9.37, 9.398], [9.574, 6.406, 6.783], [7.492, 8.054, 4.128], [1.752, 2.022, 2.38], [6.312, 9.023, 1.071]], "Zn": [[3.508, 10.442, 0.966], [8.371, 3.312, 6.686], [3.428, 1.929, 9.955], [0.587, 4.29, 6.776], [1.114, 9.382, 2.651], [9.144, 8.548, 1.118], [7.734, 0.586, 5.834], [2.877, 9.646, 8.634], [9.191, 10.791, 3.241], [1.798, 4.858, 3.696], [2.474, 4.557, 9.312], [8.737, 1.199, 8.883], [5.396, 2.284, 6.3], [6.559, 3.77, 4.043], [10.314, 6.65, 3.779], [7.726, 8.706, 8.647], [1.848, 6.86, 7.678], [4.964, 0.89, 3.286], [5.707, 3.504, 9.299], [8.832, 4.414, 9.483], [0.002, 1.769, 5.067], [5.063, 7.612, 8.858], [9.978, 3.759, 2.545], [3.798, 5.281, 6.148]]}}, "structure_relaxed_by_dft": {"cubic_cell_side_angstrom": 10.785, "positions_angstrom": {"O": [[2.479, 1.236, 0.722], [5.729, 5.298, 2.882], [9.599, 0.213, 5.185], [0.603, 3.024, 3.83], [1.701, 9.237, 10.371], [3.995, 8.951, 4.414], [8.088, 9.328, 2.612], [8.681, 2.487, 10.383], [0.345, 5.349, 2.47], [0.257, 0.36, 2.388], [3.958, 3.876, 10.397], [4.806, 0.623, 5.271], [7.037, 9.888, 10.123], [5.594, 2.592, 2.474], [0.241, 7.776, 7.371], [4.946, 5.992, 7.854], [7.265, 4.11, 8.223], [8.24, 5.121, 5.829], [1.043, 10.224, 7.729], [5.285, 10.56, 1.748], [2.905, 0.669, 3.347], [3.464, 9.617, 6.799], [5.885, 7.928, 2.783], [1.136, 9.463, 4.747], [2.297, 5.045, 7.352], [3.615, 6.185, 1.534], [8.049, 3.846, 2.549], [6.106, 7.276, 5.511], [2.839, 8.63, 1.954], [9.315, 7.971, 5.271], [5.4, 4.256, 5.748], [10.735, 7.868, 2.114], [6.003, 1.823, 10.443], [8.397, 6.505, 3.245], [10.282, 2.57, 6.849], [7.496, 7.435, 0.629], [9.657, 10.13, 0.137], [10.608, 0.982, 9.372], [2.954, 3.631, 2.637], [9.296, 9.673, 7.919], [1.645, 6.001, 10.43], [3.087, 7.665, 8.849], [3.079, 6.095, 4.492], [4.858, 2.015, 8.112], [1.766, 1.364, 5.969], [8.517, 1.253, 1.943], [7.0, 9.744, 5.132], [10.03, 7.628, 10.146], [2.023, 2.734, 8.846], [7.266, 2.383, 5.343], [3.986, 10.754, 9.73], [4.836, 8.135, 10.721], [0.286, 2.855, 1.161], [7.898, 6.982, 7.808], [0.166, 5.662, 5.403], [6.403, 4.385, 0.436], [7.345, 0.885, 7.732], [10.149, 5.036, 8.165], [5.866, 9.225, 7.911], [9.127, 5.204, 0.465]], "Sn": [[4.037, 7.307, 3.217], [2.889, 7.581, 0.138], [10.771, 6.291, 0.701], [10.495, 9.4, 6.191], [2.812, 10.595, 5.158], [0.99, 1.493, 7.827], [10.104, 1.227, 0.621], [5.276, 9.192, 5.975], [5.817, 0.378, 9.01], [7.176, 2.488, 1.128], [4.505, 4.29, 1.553], [7.438, 5.684, 1.67], [6.595, 5.64, 6.86], [10.724, 9.357, 9.388], [9.571, 6.402, 6.783], [7.489, 8.05, 4.122], [1.745, 2.021, 2.379], [6.311, 9.024, 1.072]], "Zn": [[3.5, 10.441, 0.976], [8.369, 3.298, 6.68], [3.431, 1.929, 9.956], [0.6, 4.279, 6.778], [1.115, 9.375, 2.655], [9.142, 8.544, 1.108], [7.722, 0.581, 5.826], [2.879, 9.646, 8.627], [9.186, 10.784, 3.241], [1.784, 4.844, 3.719], [2.474, 4.563, 9.301], [8.75, 1.191, 8.864], [5.401, 2.286, 6.292], [6.552, 3.779, 4.043], [10.31, 6.65, 3.782], [7.722, 8.706, 8.652], [1.854, 6.867, 7.672], [4.956, 0.898, 3.292], [5.699, 3.515, 9.288], [8.823, 4.408, 9.479], [10.782, 1.761, 5.056], [5.062, 7.619, 8.847], [9.959, 3.76, 2.546], [3.807, 5.298, 6.147]]}}, "run_times": ["melt and quench on the learned potential PET-MAD-S 1.6 (with VASP's single points, to correct its pressure), 5 runs (102 atoms): 2,149 to 5,215 s each on 16 vCPUs (AMD EPYC, Intel Xeon).", "r²SCAN+rVV10 relaxation in VASP, 6 runs (100 to 102 atoms): 618 to 1,327 s each on 16 vCPUs (AMD EPYC, Intel Xeon).", "r²SCAN response to a field in VASP, 4 runs (100 to 102 atoms): 2,209 to 3,802 s each on 16 vCPUs (AMD EPYC, Intel Xeon).", "r²SCAN+rVV10 force constants in VASP, 4 runs (100 to 102 atoms): 1,470 to 3,248 s each on 16 vCPUs (AMD EPYC, Intel Xeon).", "r²SCAN+rVV10 elastic constants in VASP, 6 runs (100 to 102 atoms): 1,723 to 3,597 s each on 16 vCPUs (AMD EPYC, Intel Xeon).", "HSE06 levels in VASP, 4 runs (100 to 102 atoms): 259 to 473 s each on 16 vCPUs (AMD EPYC).", "r²SCAN optical spectrum in VASP, 4 runs (100 to 102 atoms): 1,367 to 3,018 s each on 16 vCPUs (AMD EPYC).", "melt and quench on the learned potential PET-MAD-S 1.6 (100 atoms): 2,194 s on 16 vCPUs (Intel Xeon)."]}